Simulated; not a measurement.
{"material": "amorphous As₃₄Ge₂₆Se₄₀", "family": "selector and phase-change alloys", "design": {"base": "Se", "second": "Ge", "second_percent": 26, "third": "As", "third_percent": 34, "fourth": null, "fourth_percent": 0}, "nominal_atomic_percent": {"As": 34.0, "Ge": 26.0, "Se": 40.0}, "method": "One cell of this glass, which learned potentials quenched from the melt and DFT then relaxed. One cell's values scatter about the glass's. The melts were cooled under a load, which was chosen to bring six trial glasses near their measured densities. So fast a quench leaves more disorder than a real glass has, and the composition may really crystallise or unmix. VASP then calculated the cells in r²SCAN+rVV10 at one k-point, without spin. A cell counts as relaxed if no force is over 0.15 eV/Å. A learned potential proposes how the ions follow a strain or a field, and directions in which it slides are pinned. That can leave one cell's modulus a fifth too high. The moduli are Voigt's averages, an upper bound. Neighbours are counted within 0.4 Å of the sum of their covalent radii but not across four-membered rings, and their means are over the atoms. The mean bond length averages each kind of bond's median. The formation energy is from the elements' crystals and molecules, whose runs had their own cutoff and k-meshes, with no correction. The electrons' responses are plain r²SCAN's. The spectrum is of independent electrons on a finer mesh, with the empty bands raised by HSE06's shift. Tauc's line is fitted where α is 100,000 to 400,000 per cm. The index is at 1550 nm, from that spectrum alone. The index leaves out the defects' absorption, below the Tauc gap or under 0.25 eV in r²SCAN. A nearly gapless cell's index can be a fifth from the others'.", "check_against_measurements": {"summary": "Against measurements on chalcogenide films and glasses, this method's mean error, and its root-mean-square error in a change, were: density 3% low and 4% (32 cases, and 1 with no value); Young's modulus 14% low and 20% (32 cases); index 7% high and 11% (18 cases); dielectric constant κ 4% high and 24% (8 cases, and 2 with no value); Tauc gap 22% low and 29% (27 cases). Over amorphous materials of all sorts, they were 1% high and 2% for 50 bond lengths, and 1% high and 13% for 53 coordination numbers. Between like materials the Tauc gap did no better than predicting no change. There were too few cases to judge dielectric constant κ. No formation energy or thermal conductivity was compared.", "properties": {"density": {"bar": "met", "least_change_taken_as_resolved": "10%"}, "Young's modulus": {"bar": "missed, with an error in a change of 20%, against a bar of 13% and 44% for predicting no change", "least_change_taken_as_resolved": "22%"}, "refractive index": {"bar": "missed, with an error in a change of 11%, against a bar of 3.5% and 22% for predicting no change", "least_change_taken_as_resolved": "13%"}, "mean bond length": {"bar": "missed, with an error in a change of 2.7% among films, against a bar of 2% and 22% for predicting no change", "least_change_taken_as_resolved": "4%"}, "mean coordination number": {"bar": "missed, with an error in a change of 13% (15% among films), against a bar of 10% and 69% for predicting no change", "least_change_taken_as_resolved": "17%"}}, "failed": {"Tauc gap, between like materials": "an error in a change of 29%, against a bar of 9% and 24% for predicting no change"}}, "atoms_in_the_cell": {"As": 34, "Ge": 26, "Se": 40}, "density_g_per_cm3": 4.571, "youngs_modulus_gpa": 24.166, "mean_coordination": 2.84, "mean_bond_length_angstrom": 2.443, "formation_energy_ev_per_atom": -0.058, "static_dielectric_constant": 12.118, "refractive_index": 3.117, "tauc_gap_ev": 1.146, "bulk_modulus_gpa": 19.189, "shear_modulus_gpa": 9.366, "electronic_dielectric_constant": 8.91, "hse06_gap_between_levels_at_gamma_ev": 1.377, "failures": [], "structure_from_the_learned_potential": {"cubic_cell_side_angstrom": 14.008, "positions_angstrom": {"As": [[11.777, 6.417, 13.219], [8.916, 12.884, 2.803], [6.033, 13.856, 9.049], [12.733, 9.519, 12.275], [13.197, 13.762, 7.743], [12.378, 6.844, 9.638], [12.937, 4.652, 11.957], [9.847, 9.437, 1.054], [3.982, 2.726, 6.476], [1.149, 0.966, 6.752], [3.358, 11.441, 2.949], [10.514, 0.3, 10.08], [10.282, 6.502, 7.163], [12.099, 8.138, 7.533], [8.973, 10.479, 6.825], [6.449, 2.519, 6.975], [6.849, 1.601, 10.645], [2.558, 2.212, 8.474], [7.645, 8.472, 0.35], [0.472, 2.955, 3.506], [11.307, 4.587, 10.06], [9.755, 4.956, 13.481], [13.789, 5.318, 3.337], [10.515, 9.739, 8.612], [9.153, 7.508, 5.203], [8.792, 7.738, 8.747], [0.502, 6.024, 10.64], [13.697, 11.52, 0.588], [10.449, 9.628, 5.027], [11.608, 3.257, 6.658], [1.718, 2.069, 12.23], [11.064, 7.95, 11.385], [6.862, 4.956, 6.615], [7.458, 8.468, 6.775]], "Ge": [[12.008, 0.39, 13.637], [0.771, 8.149, 11.881], [7.238, 2.189, 4.64], [1.398, 11.443, 11.143], [7.825, 8.003, 11.806], [5.747, 11.625, 3.507], [7.955, 13.84, 4.882], [12.176, 2.283, 3.027], [5.746, 4.073, 1.92], [13.976, 2.999, 5.932], [0.443, 12.834, 4.438], [8.739, 3.05, 2.786], [6.244, 11.747, 10.288], [5.284, 5.26, 10.224], [1.414, 6.066, 4.972], [2.122, 11.274, 13.725], [3.653, 3.988, 13.845], [11.427, 0.81, 6.339], [9.21, 13.179, 11.828], [8.811, 6.512, 1.107], [3.643, 0.301, 9.635], [4.427, 9.283, 10.815], [9.004, 10.429, 3.206], [4.426, 5.12, 6.807], [0.988, 8.573, 2.26], [3.217, 9.01, 5.336]], "Se": [[2.628, 11.648, 5.199], [5.496, 9.996, 8.826], [3.912, 5.55, 1.571], [2.232, 8.726, 13.684], [6.776, 12.834, 1.754], [2.71, 4.283, 11.697], [0.854, 4.97, 6.981], [13.563, 11.015, 2.939], [2.124, 2.339, 0.578], [2.185, 12.498, 9.128], [9.378, 13.715, 6.843], [5.194, 2.259, 3.328], [8.511, 11.159, 10.793], [7.465, 5.324, 8.88], [3.806, 6.154, 4.749], [2.04, 9.228, 10.083], [3.76, 6.403, 8.64], [8.216, 5.558, 11.812], [10.658, 7.471, 2.25], [13.34, 11.802, 6.399], [3.543, 9.034, 2.774], [6.012, 12.66, 5.622], [7.397, 0.423, 12.669], [0.74, 6.148, 1.371], [6.821, 9.505, 3.627], [9.036, 2.176, 9.821], [0.801, 8.357, 5.076], [5.251, 7.299, 11.847], [3.622, 0.628, 12.001], [7.558, 5.335, 2.924], [13.06, 11.166, 10.552], [10.727, 3.957, 3.901], [10.577, 12.492, 13.64], [5.906, 3.279, 13.689], [11.363, 2.339, 0.795], [12.706, 3.065, 8.885], [11.711, 0.182, 4.026], [4.927, 11.144, 12.213], [12.328, 1.134, 11.414], [0.09, 13.864, 0.576]]}}, "structure_relaxed_by_dft": {"cubic_cell_side_angstrom": 14.025, "positions_angstrom": {"As": [[11.796, 6.233, 13.462], [8.887, 12.971, 2.937], [5.912, 13.873, 9.014], [13.013, 9.373, 12.734], [13.117, 13.663, 7.841], [12.532, 6.844, 9.914], [13.099, 4.537, 12.178], [9.567, 9.439, 0.813], [3.809, 2.593, 6.601], [1.015, 0.938, 6.836], [3.395, 11.231, 2.945], [10.375, 0.569, 10.132], [10.443, 6.712, 7.376], [12.6, 7.965, 7.676], [10.247, 10.926, 6.424], [6.22, 2.715, 7.258], [6.602, 1.461, 10.826], [2.357, 2.192, 8.607], [7.363, 8.333, 0.329], [0.294, 2.941, 3.489], [11.546, 4.501, 10.222], [9.639, 4.892, 13.247], [13.511, 5.266, 3.077], [11.362, 9.978, 8.438], [9.205, 7.734, 5.439], [9.42, 8.431, 8.856], [0.607, 5.937, 10.852], [13.849, 11.645, 0.544], [10.838, 9.388, 4.578], [11.542, 3.164, 6.8], [1.791, 2.118, 12.271], [11.245, 7.95, 11.736], [6.493, 5.051, 6.326], [8.222, 9.496, 6.907]], "Ge": [[11.851, 0.395, 13.725], [1.01, 8.037, 12.148], [7.021, 2.218, 4.901], [1.596, 11.394, 11.271], [7.607, 8.17, 11.801], [5.766, 11.491, 3.584], [7.782, 13.867, 5.008], [12.023, 2.15, 3.155], [5.86, 4.131, 1.977], [13.844, 2.973, 5.947], [0.469, 12.858, 4.385], [8.605, 2.933, 3.076], [6.267, 11.669, 10.068], [5.499, 5.4, 9.652], [0.907, 6.085, 4.884], [2.348, 11.374, 13.866], [4.022, 3.91, 13.718], [11.298, 0.727, 6.488], [9.199, 13.127, 11.726], [8.653, 6.387, 0.942], [3.505, 0.201, 9.625], [4.445, 9.176, 10.654], [9.096, 10.442, 3.117], [4.028, 5.061, 6.581], [1.012, 8.494, 2.034], [2.87, 8.847, 5.44]], "Se": [[2.574, 11.476, 5.18], [5.5, 9.866, 8.656], [4.408, 5.788, 1.093], [2.611, 8.798, 13.776], [6.742, 12.794, 1.867], [3.112, 4.084, 11.549], [0.527, 5.032, 6.967], [13.425, 11.16, 2.857], [2.326, 2.471, 0.569], [2.167, 12.328, 9.104], [9.052, 0.088, 7.055], [4.997, 2.584, 3.558], [8.63, 11.27, 10.338], [7.109, 6.485, 8.094], [3.253, 5.891, 4.463], [2.026, 9.142, 10.185], [3.449, 6.307, 8.476], [8.587, 5.885, 11.378], [10.458, 7.527, 2.042], [13.48, 11.777, 6.41], [3.5, 8.801, 2.934], [5.896, 12.577, 5.701], [7.255, 0.06, 12.652], [1.036, 6.019, 1.419], [6.973, 9.453, 3.76], [8.742, 2.348, 10.172], [0.443, 8.4, 4.873], [5.183, 7.114, 11.581], [3.472, 0.398, 12.02], [7.673, 5.334, 2.972], [13.216, 11.093, 11.045], [10.62, 3.779, 4.191], [10.521, 12.429, 13.602], [6.23, 3.011, 13.923], [11.088, 2.273, 0.966], [12.883, 2.971, 8.964], [11.689, 0.021, 4.199], [5.115, 10.984, 12.074], [12.143, 1.319, 11.56], [14.024, 0.035, 0.587]]}}, "run_times": ["melt and quench on a learned NEP in LAMMPS, and an anneal on PET-MAD-S 1.6, 6 runs (100 atoms): 877 to 1,226 s each on 4 vCPUs (AMD EPYC, Intel Xeon).", "r²SCAN+rVV10 relaxation in VASP, 6 runs (100 atoms): 524 to 2,049 s each on 16 vCPUs (AMD EPYC, Intel Xeon).", "r²SCAN response to a field in VASP, 3 runs (100 atoms): 1,095 to 2,165 s each on 16 vCPUs (AMD EPYC, Intel Xeon).", "r²SCAN+rVV10 force constants in VASP, 3 runs (100 atoms): 370 to 530 s each on 16 vCPUs (AMD EPYC, Intel Xeon).", "r²SCAN+rVV10 elastic constants in VASP, 6 runs (100 atoms): 764 to 1,286 s each on 16 vCPUs (AMD EPYC).", "HSE06 levels in VASP, 4 runs (100 atoms): 162 to 527 s each on 16 vCPUs (AMD EPYC).", "r²SCAN optical spectrum in VASP, 4 runs (100 atoms): 494 to 1,109 s each on 16 vCPUs (AMD EPYC, Intel Xeon).", "r²SCAN response to a field in VASP, with no result: 10,041 s on 16 vCPUs (AMD EPYC)."]}